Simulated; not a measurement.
{"formula": "La5HgTe4", "space_group": "I4/m", "property": "Bader charges", "method": {"name": "r²SCAN+rVV10, with Bader's analysis of the density", "program": "our DFT code", "known_error": "In our tests on over 100 crystals, our DFT code's and VASP's mean charges of an element differed by 0.01 e in the median, and by about 0.3 e at most, in perchlorates, where our DFT code's match a calculation with all the electrons."}, "notes": ["A Bader charge is not an oxidation state: in a salt it's usually smaller, and in an alloy it also counts how the atoms share the space.", "Our own script averages the atoms' charges, and gives any maximum of the density on a bond between two like atoms of a non-metal or metalloid to those atoms.", "Electrons between the atoms, as in an electride, count as an atom's unless the density has a maximum there.", "The values leave out spin–orbit coupling."], "structure": {"cell": {"a": 10.202, "c": 6.459}, "sites": [["La", "2a", 0, 0, 0], ["La", "8h", 0.2055, 0.4006, 0], ["Hg", "2b", 0, 0, 0.5], ["Te", "8h", 0.0968, 0.6976, 0]], "relaxed_in": "r²SCAN+rVV10", "starting_structure": "a calculated one from the Alexandria database"}, "values": {"mean_charges_e": {"La": 1.51, "Hg": -1.81, "Te": -1.44}, "mean_basin_volumes_Å3": {"La": 24.8, "Hg": 42.4, "Te": 42.4}}, "ground_state": {"method": "r²SCAN+rVV10", "program": "our DFT code", "energy_above_hull_meV_per_atom": 0, "magnetic_order": "none"}, "run_times": {"this_property": ["Our DFT code, r²SCAN+rVV10 single point with Bader charges (10 atoms, 256 k-points): 19 s on 16 vCPUs (Intel Xeon)."]}}